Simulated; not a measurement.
{"formula": "Al4Sb3As", "space_group": "P-43m", "property": "effective masses", "method": {"name": "r²SCAN+rVV10 without spin–orbit coupling or phonons, as the bare bands' conductivity masses, averaged over each edge's carriers at 300 K", "program": "The DFT code and BoltzTraP2 26.3.1", "known_error": "In our tests against HSE06 with spin–orbit coupling, r²SCAN's mean masses were 8% off for the electrons of 12 semiconductors and 13% off for the holes of nine, which were mostly too light."}, "notes": ["The distance to the next band is the least at one k-point, among the states within 0.1 eV of the edge.", "Spin–orbit coupling on its heavy atoms can change the masses markedly.", "Spin–orbit coupling splits a degenerate valence top, and in our tests on nine cubic crystals made the holes' density-of-states mass 1.8 times lighter.", "The remaining notes are on the crystal's structure and ground state.", "Without spin–orbit coupling, a narrow gap in r²SCAN+rVV10 of a compound of Sb, Te, Hg or Tl can be too wide as well as too narrow.", "With spin–orbit coupling a gap in r²SCAN+rVV10 is usually too narrow, so it needn't be nearer the real one than the gap without."], "structure": {"cell": {"a": 6.035}, "sites": [["Al", "4e", 0.2402, 0.2402, 0.2402], ["Sb", "3c", 0, 0.5, 0.5], ["As", "1a", 0, 0, 0]], "relaxed_in": "r²SCAN+rVV10", "starting_structure": "an ordered model of a disordered alloy, made by putting other elements into a structure from the Materials Project or the Crystallography Open Database and relaxing it with the learned potential PET-OMat"}, "values": {"electron_mass_mₑ": 0.2, "electron_density_of_states_mass_mₑ": 0.19, "effective_density_of_conduction_states_at_300_K_per_cm3": 2.1e+18, "conduction_bottom_at": "R", "distance_to_the_next_conduction_band_eV": 0.87, "hole_mass_mₑ": 0.41, "hole_density_of_states_mass_mₑ": 1.5, "effective_density_of_valence_states_at_300_K_per_cm3": 4.4e+19, "valence_top_at": "Γ", "distance_to_the_next_valence_band_eV": 0.0}, "ground_state": {"method": "r²SCAN+rVV10", "program": "dft", "energy_above_hull_meV_per_atom": 25, "magnetic_order": "none"}, "notes_on_the_results": {"notes": ["Three bands meet at the valence top."]}, "run_times": {"this_property": ["r²SCAN+rVV10 single point with band energies, 3 runs (8 atoms, 54 k-points): from 6 s (bands at 1 k-point) to 12 s (bands at 87 k-points) on 4 vCPUs (AMD EPYC), summing to 26 s.", "r²SCAN+rVV10 single point with band energies, 4 runs (8 atoms, 54 k-points): from 8 s (bands at 184 k-points) to 14 s (bands at 320 k-points) on 16 vCPUs (AMD EPYC), summing to 45 s.", "BoltzTraP2, band interpolation and Boltzmann transport (8 atoms, 6 bands, 507 irreducible k-points): 8 s on 4 vCPUs (Intel Xeon).", "Together these used 14 vCPU-minutes."]}}